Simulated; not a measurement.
{"defect": "a dangling bond on O, backed by one Hf", "passivant": "OH", "place": "2.0 Å into the amorphous HfO₂ from interface 1, monolayer MoS₂ under amorphous HfO₂", "stack": "amorphous HfO₂ on monolayer MoS₂", "series": ["one dangling bond's passivants (at H194, a dangling bond on O, backed by one Hf) in a stack of amorphous HfO₂ on monolayer MoS₂, by the passivant", "OH on the dangling bonds in a stack of amorphous HfO₂ on monolayer MoS₂"], "model": "The clean cell has 198 atoms and is 12.7 × 11.0 Å in the plane. It repeats 6 Å of monolayer MoS₂ and 13 Å of amorphous HfO₂, with no vacuum. The periodic stack alternates unstrained monolayer MoS₂ with amorphous HfO₂, whose outermost O atoms are 11 Å apart, across van der Waals gaps. One S atom has a weak bond of 2.9 Å to an exposed Hf. The oxide's faces have 2.9 hydroxyl groups per nm². The oxide was melted and quenched alone, between flat walls, on the learned potential NEP89, and then annealed on the learned potential PET-MAD, while a restraint kept the film from polarising along the normal. This one was chosen from 8 that r²SCAN+rVV10 relaxed, by their energies, gaps, built-in fields and odd coordinations. r²SCAN+rVV10 aged it by keeping whichever of 252 local disturbances lowered it without ordering the glass further, and relaxed its atoms and its period. It is one model of many possible local structures.", "method": "Plane-wave PAW DFT in our DFT code, with waves that fade out about a cutoff of 510 eV and end at 561, the one k-point (¼, ¼, ¼) and 0.01 eV of Gaussian smearing. The meta-GGA r²SCAN and the screened hybrid HSE06 each relaxed all the atoms, at a fixed lattice. In this stack r²SCAN has rVV10 and HSE06 has D3(BJ), and the others have no dispersion. In the model that corrects for periodic images, the sheet has its bulk crystal's permittivities over one layer's spacing, and a further 0.6 Å of vacuum, with smoothed edges, parts it from the insulator on each side. That width was fitted to the far atoms' potentials in 58 charged states of such stacks with glasses, and in five with h-BN. The learned potential PET-MAD, which knows no charge, relaxed 20 starts of the bare defect and 81 with the passivant, and proposed their forms. Rough neutral single points, and then the relaxed states' orbitals, suggested which charges could be stable with the Fermi level between about -0.8 and 3.7 eV on HSE06's scale below. No charge past ±4 was tried, nor past ±2 in a cell that differs from the clean one only by an O atom or an added H. r²SCAN relaxed the likeliest forms, and any that were built by rule, with the charge +3, +2, +1, 0 or −1 when bare and +2, +1 or 0 with the passivant. In each charge that the passivated one held, it also relaxed any new form among the lowest two that another learned potential found from those forms and 32 or more distortions. For the passivated defect that search had two rounds, whose starts and forms are counted together, repeats included. The second had more and other distortions, and handed up to twice as many forms to r²SCAN. HSE06 relaxed the lowest of them, and further starts. Each charge's lowest state was then solved again with a free spin and a search for lower electronic states. A charge counts only if it stays at the defect, and its periodic images are removed by this study's own solution of Komsa and Pasquarello's model for layered dielectrics. The single points are only of the charges that HSE06 holds. So small a cell can't show a shallow level. A layer's band edges are calculated apart, in the same functional on a k-mesh, and lined up by the potential at its inner atoms. They are the bulk material's, and lack a thin layer's confinement, though a monolayer's are those of the lone sheet. A crystal's have r²SCAN's shift from spin–orbit coupling, which nothing else has, and a glass's lie in the tails of its bands. No energy has vibrations or temperature.", "known_errors": "Against 10 measured activation energies of H₂'s reaction with dangling bonds and of the H's loss, with zero-point terms, HSE06 was 0.35 eV off on average (16% of their size). That missed our marks, but beat predicting no change between like cases. The others' mean misses were: HISS 0.36 eV (17%), r²SCAN 0.39 eV (18%). At the Si and Ge of a channel, its barriers counted from H₂ in the gas were on average 0.33 eV too low (21%), and its energies to free an H atom 0.48 eV too high (18%). Some of the measured barriers count from H₂ dissolved in the oxide, which could move that first error by 0.1 eV (6%) either way. Those are all in Si, SiGe, SiC or SiO₂, and no other material's, passivant's or step's energy was checked. r²SCAN's anharmonic X–H stretches were on average 2.6% from 12 measured ones, some of them on free surfaces. That failed our check, as it did no better between like cases than predicting no change. Against 10 measured levels of dangling bonds at Si and SiC under SiO₂, HSE06 was 0.58 eV off on average (28% of the gap). That failed our check, as it did no better between like cases than predicting no change. On Si its +1/0 levels were on average 0.31 eV too low (28%), and its 0/−1 levels 0.13 eV too high (12%). On SiC those of a C adatom over a second-layer C, which may not be the measured centre, were 2.01 eV too high (62%). Against 46 measured levels of main-group defects in bulk crystals, placed in the middle of such stacks' channels, HSE06 gave a value for 43, and was 0.13 eV off on average (7% of the gap). That missed our marks, but beat predicting no change between like cases. Against 24 measured levels of transition metals placed likewise, HSE06 was 0.18 eV off on average (13% of the gap). That passed our check. Against 9 measured levels in insulators, which are less surely assigned, HSE06 gave a value for 7, and was 0.54 eV off on average (8% of the insulator's calculated gap), mostly too low. That missed our marks, but beat predicting no change between like cases. Against 36 measured valence offsets at insulators, HSE06 was 0.73 eV off on average (36% of their size), mostly too low. That missed our marks, but beat predicting no change between like cases. HSE06's isotropic hyperfine couplings were a median of 22% from 9 measured ones. That missed our marks, but beat predicting no change between like cases. A 4×4 k-mesh moved r²SCAN's formation energies of seven defects by up to 0.03 eV (about 1%) in a stack on Si that is 12 Å wide, and a Si vacancy's by 0.18 eV (about 5%) in one of 11 Å. The search for forms had one round unless the method says two, and it can miss a lower one, above all in a glass. After one round, a harder search put some charge over 0.1 eV lower in r²SCAN in 18 of 70 random defects, by 0.55 eV on average (19% of those formation energies) and up to 1.3. After two, a third round did so in 8 of 50 others, by 0.47 eV on average (23% of those formation energies) and up to 1.0. A state with fewer than two unpaired electrons had our DFT code's light search for lower electronic states, and its standard one lowered none of 180 such states. In 139 defects, VASP's r²SCAN levels on the same structures differed by 0.02 eV on average (0.8% of the first layer's HSE06 gap). In 73 cases drawn at random, a wider search from another seed found a passivated form over 0.1 eV lower in r²SCAN for 21, by up to 3.44 eV (74% of its binding energy). In 69 cases, VASP's r²SCAN binding energy on the same structures differed by 0.03 eV on average (0.5%).", "notes": ["The stack was built round an H atom at this site, so a larger passivant may have less room than one that was there as the insulator grew.", "In each charge the search preferred forms in which the passivant stays as a cap on that atom. One with other bonds can be lower.", "In HSE06 the passivant isn't only a cap, as it also bonds to other atoms: in charge +1 and 0, Hf79. Such a charge's energies aren't those of one bond.", "In HSE06's charge +2 the group has come apart, as H200 has left it.", "In HSE06's charge +1 the group has come apart, as H200 has left it.", "Where a charge has rebonded, that goes into its binding and reaction energies too.", "Bare: The defect may have further levels in its own layer's wider gap, since a charge whose orbital lies in the bands of monolayer MoS₂ can't be kept on it here.", "With the passivant: In HSE06's charge +2 and +1 every held start rebonded, so that the defect left the site at which it was made, or spread into the glass. A level to a charge that stayed includes that rearrangement, which needn't be undone when the carrier returns.", "With the passivant: The defect may have further levels in its own layer's wider gap, since a charge whose orbital lies in the bands of monolayer MoS₂ can't be kept on it here.", "With the passivant: A level within about 1 eV of an edge of amorphous HfO₂ may be that of a carrier which the glass traps by itself, beside the defect.", "With the passivant: In charge +2 it lies 0.9 Å into the amorphous HfO₂ from interface 1, monolayer MoS₂ under amorphous HfO₂."], "conventions": "Edges, levels and orbitals count from each functional's own valence edge of monolayer MoS₂, where that layer comes nearest to the bare defect. A built-in field makes that edge vary with depth, which moves any energy that changes the charge. A binding energy is what it takes to remove the passivant, and a reaction energy is negative where passivation gives energy off. An energy at an edge or at mid-gap has the Fermi level there in monolayer MoS₂, and each defect in its lowest held charge. Atoms keep their numbers in the clean stack, added ones follow those, and z runs across the layers. Each near atom is at its periodic image nearest the defect, so a bond may cross the cell's edge. An IAO charge is an atom's charge in our DFT code's intrinsic atomic orbitals.", "band_edges_eV": {"HSE06": {"monolayer MoS₂": {"valence": 0.0, "conduction": 2.12}, "amorphous HfO₂": {"valence": -0.83, "conduction": 4.72}}, "HISS": {"monolayer MoS₂": {"valence": 0.0, "conduction": 2.14}, "amorphous HfO₂": {"valence": -1.27, "conduction": 5.09}}, "TASK": {"monolayer MoS₂": {"valence": 0.0, "conduction": 1.76}, "amorphous HfO₂": {"valence": -0.37, "conduction": 4.95}}, "r²SCAN": {"monolayer MoS₂": {"valence": 0.0, "conduction": 1.73}, "amorphous HfO₂": {"valence": -0.43, "conduction": 3.99}}}, "binding_energy_eV": {"against a free OH radical": {"with both in charge +1": {"HSE06": 2.69, "HISS": 2.34, "r²SCAN": 2.76}, "with both in charge 0": {"HSE06": 2.52, "HISS": 2.14, "r²SCAN": 2.34}, "at the valence edge": {"HSE06": 3.0, "HISS": 2.68, "r²SCAN": 2.76}, "at mid-gap": {"HSE06": 2.34, "HISS": 2.23, "r²SCAN": 2.05}, "at the conduction edge": {"HSE06": 1.24, "HISS": 0.99, "r²SCAN": 1.18}}}, "reaction_energy_at_mid-gap_eV": {"exchanging atoms with O₂ molecules and H₂ molecules": {"HSE06": -1.95, "HISS": -2.0, "r²SCAN": -1.59}, "from H₂O, giving off 1/2 H₂": {"HSE06": 0.66, "HISS": 0.76, "r²SCAN": 0.89}}, "effect on the gap of monolayer MoS₂": {"bare, it has a deep level in the gap; with the passivant, it has a deep level in the gap, with a charge that has rebonded": ["HSE06", "HISS", "TASK", "r²SCAN"]}, "lowest_held_charges_as_the_Fermi_level_rises_through_that_gap": {"bare": {"HSE06": ["+1", "−1"], "HISS": ["+1", "−1"], "TASK": ["+1", "0", "−1"], "r²SCAN": ["+1", "0", "−1"]}, "passivated": {"HSE06": ["+2", "+1", "0"], "HISS": ["+2", "+1", "0"], "TASK": ["+2", "+1", "0"], "r²SCAN": ["+1", "0"]}}, "charge_transition_levels_eV": {"bare": {"+1/0, which are never the lowest together in HSE06": {"HSE06": 0.94, "HISS": 1.04, "TASK": 0.27, "r²SCAN": 0.27}, "+1/−1": {"HSE06": 0.89, "HISS": 1.02, "TASK": 0.38, "r²SCAN": 0.42}, "0/−1, which are never the lowest together in HSE06": {"HSE06": 0.84, "HISS": 1.0, "TASK": 0.49, "r²SCAN": 0.58}}, "passivated": {"+2/+1": {"HSE06": 0.32, "HISS": 0.34, "TASK": 0.42, "r²SCAN": -0.05}, "+1/0": {"HSE06": 1.11, "HISS": 1.24, "TASK": 0.87, "r²SCAN": 0.7}}}, "agreement_of_the_functionals": {"spread_of_the_binding_energy_at_mid-gap": "0.29 eV, or 12% of HSE06's binding energy", "all_give_the_reaction_with_the_elements_one_sign": true}, "bare_at_mid-gap_in_HSE06": [{"charge": "−1", "net_spin_moment_mu_B": 0, "atoms": [{"atom": "O121", "bonds_angstrom": {"Hf79": 1.886, "Hf77": 2.066}, "bond_angles_degrees": [144.4], "iao_charge": -0.73, "iao_charge_in_the_clean_stack": -0.77}], "new_bonds_angstrom": {"Hf52–O143": 2.27, "Hf58–O159": 2.5, "Hf63–O168": 2.8, "Hf77–O121": 2.07}, "largest_move_of_a_host_atom_angstrom": {"within 5 Å": 1.13, "beyond": 0.29}, "localised_orbitals": [{"eV": -0.08, "spin": "both", "filling": 1.0, "share_on_the_near_atoms": 0.9, "largest_shares": {"O121": 0.46, "O138": 0.14, "O183": 0.11, "O120": 0.07}}], "included_correction_for_periodic_images_eV": 0.04}], "passivated_in_HSE06": [{"charge": "+2", "net_spin_moment_mu_B": 2, "atoms": [{"atom": "O199", "bonds_angstrom": {"O121": 1.189}, "iao_charge": 0.09}, {"atom": "H200", "bonds_angstrom": {"O183": 0.969}, "iao_charge": 0.36}, {"atom": "O121", "bonds_angstrom": {"O199": 1.189, "Hf79": 2.447}, "bond_angles_degrees": [118.3], "iao_charge": 0.02, "iao_charge_in_the_clean_stack": -0.77}], "new_bonds_angstrom": {"O121–O199": 1.19, "O183–H200": 0.97}, "largest_move_of_a_host_atom_angstrom": {"within 5 Å": 0.46, "beyond": 0.19}, "hirshfeld_spins": {"O199": 1.03, "O121": 0.87}, "hyperfine_couplings_MHz": [{"atom": "O199", "isotope": "O-17", "isotropic": -43.6, "principal_values": [-99.7, -89.8, 58.6]}, {"atom": "O121", "isotope": "O-17", "isotropic": -41.0, "principal_values": [-93.0, -73.7, 43.7]}, {"atom": "Hf79", "isotope": "Hf-177", "isotropic": 8.9, "principal_values": [7.4, 7.6, 11.8]}, {"atom": "H200", "isotope": "H-1", "isotropic": 0.0, "principal_values": [-3.1, -2.8, 6.0]}], "localised_orbitals": [{"eV": 1.09, "spin": "down", "filling": 0.0, "share_on_the_near_atoms": 0.95, "largest_shares": {"O199": 0.5, "O121": 0.38}}, {"eV": 1.43, "spin": "down", "filling": 0.0, "share_on_the_near_atoms": 0.98, "largest_shares": {"O199": 0.47, "O121": 0.44}}], "included_correction_for_periodic_images_eV": 0.24}, {"charge": "+1", "net_spin_moment_mu_B": 1, "atoms": [{"atom": "O199", "bonds_angstrom": {"O121": 1.31, "Hf79": 2.163}, "bond_angles_degrees": [72.7], "iao_charge": -0.19}, {"atom": "H200", "bonds_angstrom": {"O183": 0.975}, "iao_charge": 0.38}, {"atom": "O121", "bonds_angstrom": {"O199": 1.31, "Hf79": 2.17}, "bond_angles_degrees": [72.1], "iao_charge": -0.24, "iao_charge_in_the_clean_stack": -0.77}], "new_bonds_angstrom": {"Hf79–O199": 2.16, "O121–O199": 1.31, "O183–H200": 0.97}, "largest_move_of_a_host_atom_angstrom": {"within 5 Å": 0.35, "beyond": 0.17}, "hirshfeld_spins": {"O199": 0.53, "O121": 0.43}, "hyperfine_couplings_MHz": [{"atom": "O199", "isotope": "O-17", "isotropic": -45.4, "principal_values": [-240.6, 49.3, 55.2]}, {"atom": "O121", "isotope": "O-17", "isotropic": -40.8, "principal_values": [-203.5, 37.6, 43.6]}, {"atom": "H200", "isotope": "H-1", "isotropic": -4.6, "principal_values": [-15.2, -13.9, 15.2]}, {"atom": "O183", "isotope": "O-17", "isotropic": -1.3, "principal_values": [-6.0, 1.0, 1.1]}], "localised_orbitals": [{"eV": 2.17, "spin": "down", "filling": 0.0, "share_on_the_near_atoms": 0.94, "largest_shares": {"O199": 0.47, "O121": 0.38}}], "included_correction_for_periodic_images_eV": 0.06, "near_atoms_angstrom": {"O121": [-0.31, 0.37, 0.1], "O199": [0.99, 0.35, -0.06], "H200": [-0.87, -1.32, -0.09], "Hf79": [0.59, 1.16, 1.91], "O183": [-1.36, -2.08, 0.27], "O120": [0.77, -1.6, 2.09], "O138": [-3.05, 0.66, 0.24], "S36": [0.92, 1.07, -2.91], "O167": [2.42, 0.41, 2.13], "O170": [0.87, 3.03, 1.03], "O141": [-1.38, 2.15, 2.13], "S21": [-0.66, -1.68, -2.87], "H191": [2.32, -2.57, -0.26], "Hf77": [-3.2, -1.21, 0.87], "O100": [-0.2, 0.25, 3.63], "Hf53": [0.0, -3.47, 1.28], "S24": [-2.24, 1.06, -2.87], "O155": [2.26, -3.19, 0.48], "Hf59": [2.93, -1.6, 2.23], "O168": [-2.99, -0.42, 2.74], "O99": [4.29, -0.97, 0.94]}}, {"charge": "0", "net_spin_moment_mu_B": 0, "atoms": [{"atom": "O199", "bonds_angstrom": {"H200": 1.01, "O121": 1.444, "Hf79": 2.174}, "bond_angles_degrees": [64.8, 103.7, 113.4], "iao_charge": -0.37}, {"atom": "H200", "bonds_angstrom": {"O199": 1.01}, "iao_charge": 0.38}, {"atom": "O121", "bonds_angstrom": {"O199": 1.444, "Hf79": 2.034}, "bond_angles_degrees": [75.2], "iao_charge": -0.45, "iao_charge_in_the_clean_stack": -0.77}], "new_bonds_angstrom": {"Hf79–O199": 2.17, "O121–O199": 1.44, "O199–H200": 1.01}, "largest_move_of_a_host_atom_angstrom": {"within 5 Å": 1.03, "beyond": 0.13}, "localised_orbitals": [{"eV": -0.64, "spin": "both", "filling": 1.0, "share_on_the_near_atoms": 0.35, "largest_shares": {"O121": 0.16, "O199": 0.06, "Mo26": 0.04, "Mo1": 0.03}}, {"eV": -0.57, "spin": "both", "filling": 1.0, "share_on_the_near_atoms": 0.39, "largest_shares": {"O121": 0.19, "O199": 0.06, "Mo26": 0.03, "Mo1": 0.03}}], "included_correction_for_periodic_images_eV": 0.0}], "hydrogen's_vibrations_in_r²SCAN": {"charge": "+1", "stretches_with_only_that_bond's_atoms_moving_per_cm": [{"bond": "O183–H200", "length_angstrom": 0.979, "with_H": {"harmonic": 3486, "anharmonic_fundamental": 3243}, "with_D": {"harmonic": 2538, "anharmonic_fundamental": 2410}}]}, "higher_forms_with_the_passivant": {"charge +2": {"r²SCAN": [{"eV_higher": 0.31, "net_spin_moment_mu_B": 0, "new_bonds_angstrom": {"S36–O199": 1.69, "O121–O199": 1.45, "O183–H200": 0.99}}, {"eV_higher": 0.49, "net_spin_moment_mu_B": 0, "new_bonds_angstrom": {"Hf79–O199": 2.14, "O121–O199": 1.36, "O183–H200": 0.99}}]}, "charge +1": {"r²SCAN": [{"eV_higher": 0.27, "net_spin_moment_mu_B": 1, "new_bonds_angstrom": {"O121–O199": 1.33, "O183–H200": 0.98}}]}, "charge 0": {"HSE06": [{"eV_higher": 0.09, "net_spin_moment_mu_B": 0, "new_bonds_angstrom": {"O121–O199": 1.44, "O199–H200": 1.0}}], "r²SCAN": [{"eV_higher": 0.1, "net_spin_moment_mu_B": 0, "new_bonds_angstrom": {"O121–O199": 1.47, "O199–H200": 1.01}}, {"eV_higher": 0.17, "net_spin_moment_mu_B": 0, "new_bonds_angstrom": {"Hf58–O159": 2.56, "Hf77–O121": 2.7, "O121–O199": 1.47, "O199–H200": 1.0}}, {"eV_higher": 0.22, "net_spin_moment_mu_B": 0, "new_bonds_angstrom": {"O121–O199": 1.44, "O199–H200": 0.99}}, {"eV_higher": 0.35, "net_spin_moment_mu_B": 0, "new_bonds_angstrom": {"O121–O199": 1.45, "O199–H200": 0.97}}]}}, "run_times": ["r²SCAN relaxation in our DFT code, 13 runs (197 to 198 atoms): 98 to 682 s each on 16 vCPUs (AMD EPYC).", "search of the defect's forms with the learned potential PET-MAD, 3 runs (197 to 199 atoms): 210 to 332 s each on 16 vCPUs (AMD EPYC, Intel Xeon).", "r²SCAN single point with a search for lower states in our DFT code, 4 runs (197 to 198 atoms): 229 to 556 s each on 16 vCPUs (AMD EPYC).", "r²SCAN rough single points on the proposed forms in our DFT code, 7 runs (197 to 199 atoms): 87 to 230 s each on 16 vCPUs (AMD EPYC, AMD EPYC 9755).", "HSE06 relaxation in our DFT code, 2 runs (197 to 198 atoms): 648 to 1,811 s each on 16 vCPUs (AMD EPYC).", "HSE06 single point with a search for lower states in our DFT code, 4 runs (197 to 198 atoms): 58 to 59 s each on one H200.", "HSE06 relaxation in our DFT code, 3 runs (197 atoms): 27 to 37 s each on one H200.", "HISS single point with a search for lower states in our DFT code, 3 runs (197 atoms): 76 to 87 s each on one H200.", "HISS single point with a search for lower states in our DFT code, 4 runs (198 to 199 atoms): 92 to 256 s each on one H100.", "TASK single point with a search for lower states in our DFT code, 4 runs (197 to 198 atoms): 264 to 665 s each on 16 vCPUs (AMD EPYC).", "r²SCAN relaxation in our DFT code, 27 runs (198 to 199 atoms): 15 to 49 s each on one H100.", "relaxations with a learned potential, and not DFT, 6 runs (199 atoms): 8 to 18 s each on one shared H100.", "r²SCAN single point with a search for lower states in our DFT code, 4 runs (199 atoms): 18 to 47 s each on one H100.", "HSE06 relaxation in our DFT code, 4 runs (199 atoms): 26 to 60 s each on one H100.", "HSE06 single point with a search for lower states in our DFT code, 3 runs (199 atoms): 57 to 249 s each on one H100.", "TASK single point with a search for lower states in our DFT code, 3 runs (199 atoms): 16 to 42 s each on one H100.", "r²SCAN displacements of hydrogen in our DFT code (199 atoms): 1,175 s on 16 vCPUs (Intel Xeon 6975P-C)."]}